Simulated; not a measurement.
{"material": "amorphous Ti₀.₈Ba₀.₂O₁.₈ on GaN", "family": "amorphous insulators on GaN and silicon carbide", "design": {"channel": "GaN", "host": "Ti", "guest": "Ba", "share": 0.2, "nitrogen": 0}, "what": "one periodic stack of amorphous Ti₀.₈Ba₀.₂O₁.₈ and GaN(0001), with two interfaces", "formula": "Ba8Ga120Ti32H18N120O81", "method": "Quenched from the melt with the learned potential PET-MAD, and partly relaxed in r²SCAN with the channel's inner planes held. The barriers use this stack's line-up, HSE06 edges for the channel, and dielectric-dependent PBE0 edges for the vibrating glass. The channel is two mirrored halves, whose backs are capped with hydrogen and face each other across a gap.", "check_against_measurements": {"summary": "Barriers for holes were compared with 18 photoemission values from three groups, mostly of simple oxides on GaN. A change of insulator within one group's values was 0.63 eV off, against 1.03 eV for predicting no change, but among the metal oxides alone it was hardly better than predicting no change. Barriers for electrons failed the same check (1.6 eV off, no better than no change), and oxynitrides, the interface's own dipole and the other properties are unchecked.", "properties": {"barrier for holes": {"bar": "missed, with an error in a change of 0.63 eV, where 0.5 was allowed and predicting no change gives 1.03", "least_change_taken_as_resolved": "0.65 eV"}}, "failed": {"barrier for electrons": "an error in a change of 1.63 eV, against a bar of 0.50 and 1.60 for predicting no change"}}, "known_limit": "Against 12 measured cases on GaN and SiC, ten of this method's conduction edges were within about 0.8 eV, as often high as low. MgO's was about 3 eV too low, and that of an oxide of Al and Ti 1.5 eV too high. So a change in the barrier for electrons between insulators was no better than predicting none.", "caveats": ["By our own rule, a cell is partly crystallised if its cations' strongest Bragg peak is over half a perfect crystal's. Glassy ones have 0.15 to 0.4 of it, and some lie between.", "The hybrid's gaps of these glasses can miss those of real films by about 2 eV either way. Silica's is 9.9 eV against a measured 8.9 (Afanas'ev and Stesmans, 2000), and MgO's barriers on GaN are 2.3 eV for holes and 0.1 for electrons, against a measured 1.2 and 2.8 (Supardan and colleagues, 2019)."], "against_photoemission": "This very pair wasn't compared. In the check's TiO₂ on GaN, the insulator's conduction edge over the channel's valence edge is 0.53 eV above one group's measured value, and the barrier for holes is 0.34 eV above one group's measured value. This design may miss by another amount.", "quench_ps": 13.8, "partly_crystallised": false, "strongest_bragg_peak_of_the_cations": 0.195, "barriers_ev": {"electrons": 0.997, "holes": 0.881}, "r2scan_gap_at_one_k_point_ev": 2.4, "largest_force_left_ev_angstrom": 0.281, "structure_from_learned_potential": {"lattice_angstrom": [[9.567, 5.524, 0.0], [-9.567, 5.524, 0.0], [0.0, 0.0, 48.386]], "sites_fractional": [["Ga", 0.995, 0.4983, 0.5781], ["Ga", 0.164, 0.8341, 0.5784], ["Ga", 0.9975, 0.0038, 0.5779], ["Ga", 0.165, 0.3351, 0.579], ["Ga", 0.333, 0.6652, 0.5789], ["Ga", 0.3289, 0.1638, 0.5785], ["Ga", 0.4995, 0.5006, 0.579], ["Ga", 0.668, 0.8371, 0.5797], ["Ga", 0.4989, 0.003, 0.58], ["Ga", 0.6634, 0.3358, 0.5796], ["Ga", 0.8313, 0.6682, 0.5824], ["Ga", 0.8324, 0.1675, 0.5801], ["N", 0.1659, 0.6676, 0.5666], ["N", 0.3311, 0.9985, 0.5659], ["N", 0.1665, 0.1696, 0.5656], ["N", 0.3329, 0.5004, 0.5659], ["N", 0.4982, 0.8347, 0.5674], ["N", 0.4948, 0.3316, 0.5663], ["N", 0.6663, 0.6683, 0.5672], ["N", 0.8311, 0.0021, 0.5652], ["N", 0.6655, 0.1694, 0.567], ["N", 0.8304, 0.5031, 0.5667], ["N", 0.9973, 0.8342, 0.5672], ["N", 0.9986, 0.3337, 0.5663], ["Ga", 0.1668, 0.6668, 0.526], ["Ga", 0.3334, 0.9999, 0.5258], ["Ga", 0.1669, 0.1673, 0.5257], ["Ga", 0.3334, 0.4998, 0.5258], ["Ga", 0.5001, 0.8338, 0.5265], ["Ga", 0.4993, 0.333, 0.526], ["Ga", 0.6673, 0.6672, 0.5266], ["Ga", 0.8329, 0.0005, 0.5257], ["Ga", 0.6668, 0.1672, 0.5265], ["Ga", 0.8326, 0.5008, 0.5264], ["Ga", 0.9989, 0.8329, 0.5264], ["Ga", 0.9996, 0.3328, 0.526], ["N", 0.0, 0.5, 0.513], ["N", 0.1667, 0.8333, 0.513], ["N", 0.0, 0.0, 0.513], ["N", 0.1667, 0.3333, 0.513], ["N", 0.3333, 0.6667, 0.513], ["N", 0.3333, 0.1667, 0.513], ["N", 0.5, 0.5, 0.513], ["N", 0.6667, 0.8333, 0.513], ["N", 0.5, 0.0, 0.513], ["N", 0.6667, 0.3333, 0.513], ["N", 0.8333, 0.6667, 0.513], ["N", 0.8333, 0.1667, 0.513], ["Ga", 0.0, 0.5, 0.4725], ["Ga", 0.1667, 0.8333, 0.4725], ["Ga", 0.0, 0.0, 0.4725], ["Ga", 0.1667, 0.3333, 0.4725], ["Ga", 0.3333, 0.6667, 0.4725], ["Ga", 0.3333, 0.1667, 0.4725], ["Ga", 0.5, 0.5, 0.4725], ["Ga", 0.6667, 0.8333, 0.4725], ["Ga", 0.5, 0.0, 0.4725], ["Ga", 0.6667, 0.3333, 0.4725], ["Ga", 0.8333, 0.6667, 0.4725], ["Ga", 0.8333, 0.1667, 0.4725], ["N", 0.1667, 0.6667, 0.4593], ["N", 0.3333, 1.0, 0.4593], ["N", 0.1667, 0.1667, 0.4593], ["N", 0.3333, 0.5, 0.4593], ["N", 0.5, 0.8333, 0.4593], ["N", 0.5, 0.3333, 0.4593], ["N", 0.6667, 0.6667, 0.4593], ["N", 0.8333, 1.0, 0.4593], ["N", 0.6667, 0.1667, 0.4593], ["N", 0.8333, 0.5, 0.4593], ["N", 0.0, 0.8333, 0.4593], ["N", 1.0, 0.3333, 0.4593], ["Ga", 0.1667, 0.6667, 0.4188], ["Ga", 0.3333, 1.0, 0.4188], ["Ga", 0.1667, 0.1667, 0.4188], ["Ga", 0.3333, 0.5, 0.4188], ["Ga", 0.5, 0.8333, 0.4188], ["Ga", 0.5, 0.3333, 0.4188], ["Ga", 0.6667, 0.6667, 0.4188], ["Ga", 0.8333, 1.0, 0.4188], ["Ga", 0.6667, 0.1667, 0.4188], ["Ga", 0.8333, 0.5, 0.4188], ["Ga", 0.0, 0.8333, 0.4188], ["Ga", 1.0, 0.3333, 0.4188], ["N", 0.0, 0.5, 0.4056], ["N", 0.1667, 0.8333, 0.4056], ["N", 0.0, 0.0, 0.4056], ["N", 0.1667, 0.3333, 0.4056], ["N", 0.3333, 0.6667, 0.4056], ["N", 0.3333, 0.1667, 0.4056], ["N", 0.5, 0.5, 0.4056], ["N", 0.6667, 0.8333, 0.4056], ["N", 0.5, 0.0, 0.4056], ["N", 0.6667, 0.3333, 0.4056], ["N", 0.8333, 0.6667, 0.4056], ["N", 0.8333, 0.1667, 0.4056], ["Ga", 0.0, 0.5, 0.3652], ["Ga", 0.1667, 0.8333, 0.3652], ["Ga", 0.0, 0.0, 0.3652], ["Ga", 0.1667, 0.3333, 0.3652], ["Ga", 0.3333, 0.6667, 0.3652], ["Ga", 0.3333, 0.1667, 0.3652], ["Ga", 0.5, 0.5, 0.3652], ["Ga", 0.6667, 0.8333, 0.3652], ["Ga", 0.5, 0.0, 0.3652], ["Ga", 0.6667, 0.3333, 0.3652], ["Ga", 0.8333, 0.6667, 0.3652], ["Ga", 0.8333, 0.1667, 0.3652], ["N", 0.1667, 0.6667, 0.3519], ["N", 0.3333, 1.0, 0.3519], ["N", 0.1667, 0.1667, 0.3519], ["N", 0.3333, 0.5, 0.3519], ["N", 0.5, 0.8333, 0.3519], ["N", 0.5, 0.3333, 0.3519], ["N", 0.6667, 0.6667, 0.3519], ["N", 0.8333, 1.0, 0.3519], ["N", 0.6667, 0.1667, 0.3519], ["N", 0.8333, 0.5, 0.3519], ["N", 0.0, 0.8333, 0.3519], ["N", 1.0, 0.3333, 0.3519], ["H", 0.3333, 1.0, 0.3309], ["H", 0.1667, 0.1667, 0.3309], ["H", 0.3333, 0.5, 0.3309], ["H", 0.5, 0.8333, 0.3309], ["H", 0.6667, 0.6667, 0.3309], ["H", 0.6667, 0.1667, 0.3309], ["H", 0.8333, 0.5, 0.3309], ["H", 0.0, 0.8333, 0.3309], ["H", 1.0, 0.3333, 0.3309], ["Ga", 0.9963, 0.4963, 0.9974], ["Ga", 0.1647, 0.833, 0.0005], ["Ga", 0.9945, 0.9987, 0.0012], ["Ga", 0.1628, 0.3334, 0.0007], ["Ga", 0.3299, 0.6638, 0.9998], ["Ga", 0.3313, 0.1674, 1.0], ["Ga", 0.4945, 0.4977, 0.9994], ["Ga", 0.6619, 0.8323, 0.0018], ["Ga", 0.4947, 0.9972, 0.0009], ["Ga", 0.6634, 0.3335, 1.0], ["Ga", 0.8326, 0.6684, 0.0004], ["Ga", 0.8332, 0.1686, 0.0005], ["N", 0.1623, 0.6641, 0.012], ["N", 0.3309, 0.0002, 0.0137], ["N", 0.1624, 0.1662, 0.0132], ["N", 0.3301, 0.4991, 0.0139], ["N", 0.4946, 0.8306, 0.0134], ["N", 0.4974, 0.3331, 0.0129], ["N", 0.6622, 0.6635, 0.0132], ["N", 0.8301, 0.0009, 0.0137], ["N", 0.664, 0.1658, 0.0133], ["N", 0.832, 0.5002, 0.0122], ["N", 0.9986, 0.8339, 0.014], ["N", 0.997, 0.3339, 0.0137], ["Ga", 0.1658, 0.6658, 0.053], ["Ga", 0.3331, 0.0002, 0.0538], ["Ga", 0.1664, 0.1669, 0.0536], ["Ga", 0.3332, 0.5, 0.0537], ["Ga", 0.4989, 0.8327, 0.0539], ["Ga", 0.4997, 0.3334, 0.0534], ["Ga", 0.6659, 0.6656, 0.0536], ["Ga", 0.8334, 0.0007, 0.054], ["Ga", 0.6666, 0.1667, 0.0536], ["Ga", 0.8338, 0.5, 0.0531], ["Ga", 0.0001, 0.8334, 0.054], ["Ga", 0.9998, 0.3339, 0.0537], ["N", 0.0, 0.5, 0.0669], ["N", 0.1667, 0.8333, 0.0669], ["N", 0.0, 0.0, 0.0669], ["N", 0.1667, 0.3333, 0.0669], ["N", 0.3333, 0.6667, 0.0669], ["N", 0.3333, 0.1667, 0.0669], ["N", 0.5, 0.5, 0.0669], ["N", 0.6667, 0.8333, 0.0669], ["N", 0.5, 0.0, 0.0669], ["N", 0.6667, 0.3333, 0.0669], ["N", 0.8333, 0.6667, 0.0669], ["N", 0.8333, 0.1667, 0.0669], ["Ga", 0.0, 0.5, 0.1074], ["Ga", 0.1667, 0.8333, 0.1074], ["Ga", 0.0, 0.0, 0.1074], ["Ga", 0.1667, 0.3333, 0.1074], ["Ga", 0.3333, 0.6667, 0.1074], ["Ga", 0.3333, 0.1667, 0.1074], ["Ga", 0.5, 0.5, 0.1074], ["Ga", 0.6667, 0.8333, 0.1074], ["Ga", 0.5, 0.0, 0.1074], ["Ga", 0.6667, 0.3333, 0.1074], ["Ga", 0.8333, 0.6667, 0.1074], ["Ga", 0.8333, 0.1667, 0.1074], ["N", 0.1667, 0.6667, 0.1206], ["N", 0.3333, 1.0, 0.1206], ["N", 0.1667, 0.1667, 0.1206], ["N", 0.3333, 0.5, 0.1206], ["N", 0.5, 0.8333, 0.1206], ["N", 0.5, 0.3333, 0.1206], ["N", 0.6667, 0.6667, 0.1206], ["N", 0.8333, 1.0, 0.1206], ["N", 0.6667, 0.1667, 0.1206], ["N", 0.8333, 0.5, 0.1206], ["N", 0.0, 0.8333, 0.1206], ["N", 1.0, 0.3333, 0.1206], ["Ga", 0.1667, 0.6667, 0.161], ["Ga", 0.3333, 1.0, 0.161], ["Ga", 0.1667, 0.1667, 0.161], ["Ga", 0.3333, 0.5, 0.161], ["Ga", 0.5, 0.8333, 0.161], ["Ga", 0.5, 0.3333, 0.161], ["Ga", 0.6667, 0.6667, 0.161], ["Ga", 0.8333, 1.0, 0.161], ["Ga", 0.6667, 0.1667, 0.161], ["Ga", 0.8333, 0.5, 0.161], ["Ga", 0.0, 0.8333, 0.161], ["Ga", 1.0, 0.3333, 0.161], ["N", 0.0, 0.5, 0.1743], ["N", 0.1667, 0.8333, 0.1743], ["N", 0.0, 0.0, 0.1743], ["N", 0.1667, 0.3333, 0.1743], ["N", 0.3333, 0.6667, 0.1743], ["N", 0.3333, 0.1667, 0.1743], ["N", 0.5, 0.5, 0.1743], ["N", 0.6667, 0.8333, 0.1743], ["N", 0.5, 0.0, 0.1743], ["N", 0.6667, 0.3333, 0.1743], ["N", 0.8333, 0.6667, 0.1743], ["N", 0.8333, 0.1667, 0.1743], ["Ga", 0.0, 0.5, 0.2147], ["Ga", 0.1667, 0.8333, 0.2147], ["Ga", 0.0, 0.0, 0.2147], ["Ga", 0.1667, 0.3333, 0.2147], ["Ga", 0.3333, 0.6667, 0.2147], ["Ga", 0.3333, 0.1667, 0.2147], ["Ga", 0.5, 0.5, 0.2147], ["Ga", 0.6667, 0.8333, 0.2147], ["Ga", 0.5, 0.0, 0.2147], ["Ga", 0.6667, 0.3333, 0.2147], ["Ga", 0.8333, 0.6667, 0.2147], ["Ga", 0.8333, 0.1667, 0.2147], ["N", 0.1667, 0.6667, 0.2279], ["N", 0.3333, 1.0, 0.2279], ["N", 0.1667, 0.1667, 0.2279], ["N", 0.3333, 0.5, 0.2279], ["N", 0.5, 0.8333, 0.2279], ["N", 0.5, 0.3333, 0.2279], ["N", 0.6667, 0.6667, 0.2279], ["N", 0.8333, 1.0, 0.2279], ["N", 0.6667, 0.1667, 0.2279], ["N", 0.8333, 0.5, 0.2279], ["N", 0.0, 0.8333, 0.2279], ["N", 1.0, 0.3333, 0.2279], ["H", 0.3333, 1.0, 0.249], ["H", 0.1667, 0.1667, 0.249], ["H", 0.3333, 0.5, 0.249], ["H", 0.5, 0.8333, 0.249], ["H", 0.6667, 0.6667, 0.249], ["H", 0.6667, 0.1667, 0.249], ["H", 0.8333, 0.5, 0.249], ["H", 0.0, 0.8333, 0.249], ["H", 1.0, 0.3333, 0.249], ["Ti", 0.5245, 0.6581, 0.7667], ["Ti", 0.9894, 0.0142, 0.6895], ["O", 0.5101, 0.2969, 0.7871], ["O", 0.033, 0.6192, 0.718], ["O", 0.1317, 0.5915, 0.6647], ["O", 0.3004, 0.1503, 0.9624], ["O", 0.3438, 0.4771, 0.8512], ["O", 0.6886, 0.8716, 0.6168], ["O", 0.4541, 0.477, 0.962], ["O", 0.3345, 0.3181, 0.6539], ["O", 0.6544, 0.314, 0.9616], ["Ti", 0.8002, 0.8175, 0.9453], ["O", 0.7544, 0.3362, 0.7659], ["Ti", 0.3256, 0.5012, 0.9446], ["O", 0.7937, 0.5295, 0.7358], ["O", 0.5353, 0.6484, 0.8044], ["Ti", 0.5306, 0.5866, 0.8395], ["O", 0.6469, 0.3611, 0.6164], ["O", 0.5463, 0.2216, 0.6624], ["O", 0.616, 0.7395, 0.8625], ["O", 0.1525, 0.9758, 0.9123], ["O", 0.9216, 0.1924, 0.911], ["Ti", 0.7962, 0.6954, 0.6556], ["O", 0.2955, 0.1297, 0.6167], ["O", 0.9852, 0.4748, 0.9594], ["Ti", 0.6679, 0.4411, 0.7685], ["O", 0.777, 0.1102, 0.8653], ["Ba", 0.7932, 0.5132, 0.9219], ["Ti", 0.5324, 0.3657, 0.6425], ["O", 0.5789, 0.8838, 0.9074], ["Ti", 0.9116, 0.4435, 0.7432], ["Ti", 0.1565, 0.6472, 0.6317], ["Ti", 0.5928, 0.7315, 0.8993], ["O", 0.5474, 0.5169, 0.7535], ["O", 0.9059, 0.3216, 0.7146], ["Ti", 0.244, 0.5087, 0.8809], ["O", 0.0609, 0.5513, 0.7659], ["O", 0.1768, 0.4228, 0.9162], ["Ba", 0.8256, 0.0828, 0.7989], ["Ti", 0.1547, 0.999, 0.9489], ["O", 0.8311, 0.1667, 0.6178], ["O", 0.5045, 0.003, 0.9626], ["O", 0.1724, 0.4056, 0.7307], ["O", 0.3426, 0.6134, 0.7627], ["O", 0.8309, 0.3789, 0.8547], ["O", 0.9983, 0.1576, 0.6603], ["Ba", 0.033, 0.6503, 0.8404], ["O", 0.7747, 0.7497, 0.7144], ["O", 0.5685, 0.7983, 0.7358], ["O", 0.0011, 0.0439, 0.6148], ["O", 0.0866, 0.3638, 0.8611], ["Ti", 0.1056, 0.0172, 0.7478], ["O", 0.1782, 0.3414, 0.6178], ["Ba", 0.2913, 0.6837, 0.7103], ["O", 0.1642, 0.8211, 0.6185], ["Ti", 0.8053, 0.0124, 0.6386], ["Ti", 0.3184, 0.2276, 0.7845], ["O", 0.6345, 0.5138, 0.6637], ["O", 0.0421, 0.0126, 0.8608], ["O", 0.1138, 0.1704, 0.7082], ["Ti", 0.1347, 0.0175, 0.8274], ["O", 0.4783, 0.0187, 0.6175], ["O", 0.1681, 0.0378, 0.7862], ["O", 0.9537, 0.4268, 0.9064], ["Ti", 0.1368, 0.174, 0.6379], ["O", 0.9438, 0.7336, 0.8836], ["O", 0.0011, 0.5084, 0.6161], ["O", 0.0407, 0.1691, 0.8208], ["O", 0.8344, 0.9169, 0.9077], ["O", 0.9149, 0.6771, 0.6771], ["O", 0.2931, 0.2161, 0.8252], ["O", 0.331, 0.651, 0.9611], ["O", 0.8487, 0.0311, 0.7086], ["O", 0.2862, 0.175, 0.7462], ["O", 0.4918, 0.5008, 0.6176], ["O", 0.8419, 0.8822, 0.6616], ["Ti", 0.2507, 0.9806, 0.6407], ["O", 0.9897, 0.8051, 0.7568], ["Ti", 0.1843, 0.3351, 0.8256], ["O", 0.2579, 0.3533, 0.7862], ["O", 0.4129, 0.593, 0.9075], ["Ti", 0.1617, 0.4629, 0.7723], ["Ba", 0.8686, 0.3601, 0.6616], ["O", 0.1704, 0.8535, 0.9624], ["Ti", 0.7563, 0.0472, 0.8994], ["O", 0.2244, 0.9361, 0.8371], ["Ba", 0.5488, 0.2499, 0.8404], ["Ti", 0.0054, 0.2392, 0.7294], ["Ti", 0.0041, 0.3486, 0.9368], ["Ti", 0.9114, 0.3102, 0.8754], ["O", 0.8312, 0.1869, 0.9618], ["O", 0.3491, 0.9345, 0.6657], ["O", 0.1393, 0.0212, 0.6603], ["Ti", 0.5302, 0.0534, 0.6531], ["O", 0.3092, 0.6329, 0.6175], ["O", 0.741, 0.8155, 0.7719], ["O", 0.9743, 0.2889, 0.7641], ["O", 0.6073, 0.4873, 0.8459], ["O", 0.6819, 0.6686, 0.9214], ["O", 0.9533, 0.8478, 0.8151], ["Ti", 0.6567, 0.1592, 0.9498], ["Ba", 0.3223, 0.8211, 0.9219], ["Ti", 0.9331, 0.7037, 0.7173], ["O", 0.835, 0.6828, 0.6202], ["O", 0.0539, 0.9137, 0.7119], ["Ti", 0.3454, 0.4908, 0.6389], ["O", 0.7791, 0.5724, 0.7933], ["O", 0.9848, 0.9796, 0.9617], ["Ti", 0.9894, 0.9063, 0.8899], ["O", 0.6802, 0.8422, 0.9639], ["O", 0.6804, 0.0389, 0.662], ["O", 0.9642, 0.0511, 0.7536], ["O", 0.6641, 0.1538, 0.9131], ["O", 0.139, 0.4622, 0.8102], ["Ba", 0.3795, 0.3783, 0.7091], ["O", 0.3777, 0.5663, 0.6711], ["Ti", 0.7561, 0.8743, 0.7326], ["O", 0.8412, 0.6946, 0.9626], ["O", 0.2289, 0.6544, 0.8765], ["O", 0.1553, 0.3547, 0.9628], ["Ti", 0.8659, 0.7599, 0.7851]]}, "structure_after_r2scan": {"lattice_angstrom": [[9.567, 5.524, 0.0], [-9.567, 5.524, 0.0], [0.0, 0.0, 48.386]], "sites_fractional": [["Ga", 0.0065, 0.5092, 0.5806], ["Ga", 0.1691, 0.837, 0.5795], ["Ga", 0.0005, 0.0053, 0.5798], ["Ga", 0.1671, 0.3362, 0.5801], ["Ga", 0.3383, 0.6686, 0.578], ["Ga", 0.3325, 0.1677, 0.5784], ["Ga", 0.4994, 0.5003, 0.5801], ["Ga", 0.6711, 0.8386, 0.5796], ["Ga", 0.5028, 0.0032, 0.5785], ["Ga", 0.666, 0.3345, 0.5799], ["Ga", 0.8322, 0.6679, 0.5827], ["Ga", 0.8365, 0.1693, 0.5811], ["N", 0.1723, 0.6727, 0.566], ["N", 0.335, 0.0026, 0.566], ["N", 0.1675, 0.1703, 0.5661], ["N", 0.3342, 0.5005, 0.5662], ["N", 0.5036, 0.8364, 0.5663], ["N", 0.4998, 0.3347, 0.5662], ["N", 0.667, 0.6681, 0.5676], ["N", 0.8357, 0.0045, 0.5658], ["N", 0.6706, 0.1705, 0.5668], ["N", 0.8356, 0.5035, 0.568], ["N", 0.9994, 0.8349, 0.5682], ["N", 0.0017, 0.3391, 0.5676], ["Ga", 0.1672, 0.6673, 0.526], ["Ga", 0.3334, 0.0002, 0.5259], ["Ga", 0.1665, 0.1673, 0.5261], ["Ga", 0.3334, 0.4994, 0.5261], ["Ga", 0.5009, 0.8338, 0.526], ["Ga", 0.5, 0.3336, 0.5261], ["Ga", 0.667, 0.6668, 0.5269], ["Ga", 0.8337, 0.001, 0.5261], ["Ga", 0.668, 0.1676, 0.5265], ["Ga", 0.8339, 0.5009, 0.5271], ["Ga", 0.9993, 0.8332, 0.527], ["Ga", 0.0, 0.334, 0.5269], ["N", 0.0, 0.5, 0.513], ["N", 0.1667, 0.8333, 0.513], ["N", 0.0, 0.0, 0.513], ["N", 0.1667, 0.3333, 0.513], ["N", 0.3333, 0.6667, 0.513], ["N", 0.3333, 0.1667, 0.513], ["N", 0.5, 0.5, 0.513], ["N", 0.6667, 0.8333, 0.513], ["N", 0.5, 0.0, 0.513], ["N", 0.6667, 0.3333, 0.513], ["N", 0.8333, 0.6667, 0.513], ["N", 0.8333, 0.1667, 0.513], ["Ga", 0.0, 0.5, 0.4725], ["Ga", 0.1667, 0.8333, 0.4725], ["Ga", 0.0, 0.0, 0.4725], ["Ga", 0.1667, 0.3333, 0.4725], ["Ga", 0.3333, 0.6667, 0.4725], ["Ga", 0.3333, 0.1667, 0.4725], ["Ga", 0.5, 0.5, 0.4725], ["Ga", 0.6667, 0.8333, 0.4725], ["Ga", 0.5, 0.0, 0.4725], ["Ga", 0.6667, 0.3333, 0.4725], ["Ga", 0.8333, 0.6667, 0.4725], ["Ga", 0.8333, 0.1667, 0.4725], ["N", 0.1667, 0.6667, 0.4593], ["N", 0.3333, 1.0, 0.4593], ["N", 0.1667, 0.1667, 0.4593], ["N", 0.3333, 0.5, 0.4593], ["N", 0.5, 0.8333, 0.4593], ["N", 0.5, 0.3333, 0.4593], ["N", 0.6667, 0.6667, 0.4593], ["N", 0.8333, 1.0, 0.4593], ["N", 0.6667, 0.1667, 0.4593], ["N", 0.8333, 0.5, 0.4593], ["N", 0.0, 0.8333, 0.4593], ["N", 1.0, 0.3333, 0.4593], ["Ga", 0.1667, 0.6667, 0.4188], ["Ga", 0.3333, 1.0, 0.4188], ["Ga", 0.1667, 0.1667, 0.4188], ["Ga", 0.3333, 0.5, 0.4188], ["Ga", 0.5, 0.8333, 0.4188], ["Ga", 0.5, 0.3333, 0.4188], ["Ga", 0.6667, 0.6667, 0.4188], ["Ga", 0.8333, 1.0, 0.4188], ["Ga", 0.6667, 0.1667, 0.4188], ["Ga", 0.8333, 0.5, 0.4188], ["Ga", 0.0, 0.8333, 0.4188], ["Ga", 1.0, 0.3333, 0.4188], ["N", 0.0, 0.5, 0.4056], ["N", 0.1667, 0.8333, 0.4056], ["N", 0.0, 0.0, 0.4056], ["N", 0.1667, 0.3333, 0.4056], ["N", 0.3333, 0.6667, 0.4056], ["N", 0.3333, 0.1667, 0.4056], ["N", 0.5, 0.5, 0.4056], ["N", 0.6667, 0.8333, 0.4056], ["N", 0.5, 0.0, 0.4056], ["N", 0.6667, 0.3333, 0.4056], ["N", 0.8333, 0.6667, 0.4056], ["N", 0.8333, 0.1667, 0.4056], ["Ga", 0.0, 0.5, 0.3652], ["Ga", 0.1667, 0.8333, 0.3652], ["Ga", 0.0, 0.0, 0.3652], ["Ga", 0.1667, 0.3333, 0.3652], ["Ga", 0.3333, 0.6667, 0.3652], ["Ga", 0.3333, 0.1667, 0.3652], ["Ga", 0.5, 0.5, 0.3652], ["Ga", 0.6667, 0.8333, 0.3652], ["Ga", 0.5, 0.0, 0.3652], ["Ga", 0.6667, 0.3333, 0.3652], ["Ga", 0.8333, 0.6667, 0.3652], ["Ga", 0.8333, 0.1667, 0.3652], ["N", 0.1667, 0.6667, 0.3519], ["N", 0.3333, 1.0, 0.3519], ["N", 0.1667, 0.1667, 0.3519], ["N", 0.3333, 0.5, 0.3519], ["N", 0.5, 0.8333, 0.3519], ["N", 0.5, 0.3333, 0.3519], ["N", 0.6667, 0.6667, 0.3519], ["N", 0.8333, 1.0, 0.3519], ["N", 0.6667, 0.1667, 0.3519], ["N", 0.8333, 0.5, 0.3519], ["N", 0.0, 0.8333, 0.3519], ["N", 1.0, 0.3333, 0.3519], ["H", 0.3333, 1.0, 0.3309], ["H", 0.1667, 0.1667, 0.3309], ["H", 0.3333, 0.5, 0.3309], ["H", 0.5, 0.8333, 0.3309], ["H", 0.6667, 0.6667, 0.3309], ["H", 0.6667, 0.1667, 0.3309], ["H", 0.8333, 0.5, 0.3309], ["H", 0.0, 0.8333, 0.3309], ["H", 1.0, 0.3333, 0.3309], ["Ga", 0.9975, 0.4942, 0.9971], ["Ga", 0.1666, 0.8313, 0.0004], ["Ga", 0.9977, 0.997, 0.0008], ["Ga", 0.164, 0.3316, 0.0008], ["Ga", 0.3317, 0.6617, 0.9992], ["Ga", 0.3333, 0.166, 0.0001], ["Ga", 0.4963, 0.4959, 0.9996], ["Ga", 0.6656, 0.8313, 0.0009], ["Ga", 0.4961, 0.995, 0.0008], ["Ga", 0.6645, 0.3304, 0.9992], ["Ga", 0.8344, 0.6661, 0.0004], ["Ga", 0.8349, 0.167, 0.0007], ["N", 0.1642, 0.6623, 0.0118], ["N", 0.3328, 0.9987, 0.0138], ["N", 0.1646, 0.1647, 0.0132], ["N", 0.3316, 0.4978, 0.0139], ["N", 0.4973, 0.8284, 0.013], ["N", 0.4998, 0.3315, 0.0129], ["N", 0.6645, 0.6627, 0.013], ["N", 0.8332, 0.9995, 0.0135], ["N", 0.6652, 0.1638, 0.0133], ["N", 0.8328, 0.4974, 0.012], ["N", 0.0006, 0.8321, 0.014], ["N", 0.9986, 0.3327, 0.0137], ["Ga", 0.166, 0.6655, 0.0528], ["Ga", 0.3333, 0.0, 0.0537], ["Ga", 0.1664, 0.1667, 0.0536], ["Ga", 0.3333, 0.5, 0.0537], ["Ga", 0.4993, 0.8324, 0.0535], ["Ga", 0.5002, 0.3333, 0.0533], ["Ga", 0.6662, 0.6656, 0.0534], ["Ga", 0.8337, 0.0004, 0.0538], ["Ga", 0.6665, 0.1666, 0.0535], ["Ga", 0.8337, 0.4994, 0.0528], ["Ga", 0.0003, 0.8332, 0.0539], ["Ga", 1.0, 0.3339, 0.0536], ["N", 0.0, 0.5, 0.0669], ["N", 0.1667, 0.8333, 0.0669], ["N", 0.0, 0.0, 0.0669], ["N", 0.1667, 0.3333, 0.0669], ["N", 0.3333, 0.6667, 0.0669], ["N", 0.3333, 0.1667, 0.0669], ["N", 0.5, 0.5, 0.0669], ["N", 0.6667, 0.8333, 0.0669], ["N", 0.5, 0.0, 0.0669], ["N", 0.6667, 0.3333, 0.0669], ["N", 0.8333, 0.6667, 0.0669], ["N", 0.8333, 0.1667, 0.0669], ["Ga", 0.0, 0.5, 0.1074], ["Ga", 0.1667, 0.8333, 0.1074], ["Ga", 0.0, 0.0, 0.1074], ["Ga", 0.1667, 0.3333, 0.1074], ["Ga", 0.3333, 0.6667, 0.1074], ["Ga", 0.3333, 0.1667, 0.1074], ["Ga", 0.5, 0.5, 0.1074], ["Ga", 0.6667, 0.8333, 0.1074], ["Ga", 0.5, 0.0, 0.1074], ["Ga", 0.6667, 0.3333, 0.1074], ["Ga", 0.8333, 0.6667, 0.1074], ["Ga", 0.8333, 0.1667, 0.1074], ["N", 0.1667, 0.6667, 0.1206], ["N", 0.3333, 1.0, 0.1206], ["N", 0.1667, 0.1667, 0.1206], ["N", 0.3333, 0.5, 0.1206], ["N", 0.5, 0.8333, 0.1206], ["N", 0.5, 0.3333, 0.1206], ["N", 0.6667, 0.6667, 0.1206], ["N", 0.8333, 1.0, 0.1206], ["N", 0.6667, 0.1667, 0.1206], ["N", 0.8333, 0.5, 0.1206], ["N", 0.0, 0.8333, 0.1206], ["N", 1.0, 0.3333, 0.1206], ["Ga", 0.1667, 0.6667, 0.161], ["Ga", 0.3333, 1.0, 0.161], ["Ga", 0.1667, 0.1667, 0.161], ["Ga", 0.3333, 0.5, 0.161], ["Ga", 0.5, 0.8333, 0.161], ["Ga", 0.5, 0.3333, 0.161], ["Ga", 0.6667, 0.6667, 0.161], ["Ga", 0.8333, 1.0, 0.161], ["Ga", 0.6667, 0.1667, 0.161], ["Ga", 0.8333, 0.5, 0.161], ["Ga", 0.0, 0.8333, 0.161], ["Ga", 1.0, 0.3333, 0.161], ["N", 0.0, 0.5, 0.1743], ["N", 0.1667, 0.8333, 0.1743], ["N", 0.0, 0.0, 0.1743], ["N", 0.1667, 0.3333, 0.1743], ["N", 0.3333, 0.6667, 0.1743], ["N", 0.3333, 0.1667, 0.1743], ["N", 0.5, 0.5, 0.1743], ["N", 0.6667, 0.8333, 0.1743], ["N", 0.5, 0.0, 0.1743], ["N", 0.6667, 0.3333, 0.1743], ["N", 0.8333, 0.6667, 0.1743], ["N", 0.8333, 0.1667, 0.1743], ["Ga", 0.0, 0.5, 0.2147], ["Ga", 0.1667, 0.8333, 0.2147], ["Ga", 0.0, 0.0, 0.2147], ["Ga", 0.1667, 0.3333, 0.2147], ["Ga", 0.3333, 0.6667, 0.2147], ["Ga", 0.3333, 0.1667, 0.2147], ["Ga", 0.5, 0.5, 0.2147], ["Ga", 0.6667, 0.8333, 0.2147], ["Ga", 0.5, 0.0, 0.2147], ["Ga", 0.6667, 0.3333, 0.2147], ["Ga", 0.8333, 0.6667, 0.2147], ["Ga", 0.8333, 0.1667, 0.2147], ["N", 0.1667, 0.6667, 0.2279], ["N", 0.3333, 1.0, 0.2279], ["N", 0.1667, 0.1667, 0.2279], ["N", 0.3333, 0.5, 0.2279], ["N", 0.5, 0.8333, 0.2279], ["N", 0.5, 0.3333, 0.2279], ["N", 0.6667, 0.6667, 0.2279], ["N", 0.8333, 1.0, 0.2279], ["N", 0.6667, 0.1667, 0.2279], ["N", 0.8333, 0.5, 0.2279], ["N", 0.0, 0.8333, 0.2279], ["N", 1.0, 0.3333, 0.2279], ["H", 0.3333, 1.0, 0.249], ["H", 0.1667, 0.1667, 0.249], ["H", 0.3333, 0.5, 0.249], ["H", 0.5, 0.8333, 0.249], ["H", 0.6667, 0.6667, 0.249], ["H", 0.6667, 0.1667, 0.249], ["H", 0.8333, 0.5, 0.249], ["H", 0.0, 0.8333, 0.249], ["H", 1.0, 0.3333, 0.249], ["Ti", 0.5589, 0.6123, 0.7679], ["Ti", 0.9933, 0.9795, 0.6887], ["O", 0.547, 0.262, 0.7881], ["O", 0.0519, 0.5909, 0.7102], ["O", 0.2006, 0.5528, 0.6605], ["O", 0.3092, 0.1492, 0.9625], ["O", 0.3504, 0.4425, 0.8516], ["O", 0.6971, 0.8711, 0.6169], ["O", 0.458, 0.4728, 0.9623], ["O", 0.3233, 0.3242, 0.6574], ["O", 0.6568, 0.3058, 0.961], ["Ti", 0.8117, 0.8124, 0.9446], ["O", 0.7986, 0.3076, 0.7632], ["Ti", 0.3262, 0.4906, 0.9447], ["O", 0.827, 0.5094, 0.7353], ["O", 0.5465, 0.5808, 0.8048], ["Ti", 0.5399, 0.5373, 0.8416], ["O", 0.6372, 0.3325, 0.6174], ["O", 0.4664, 0.1455, 0.6587], ["O", 0.6232, 0.6993, 0.862], ["O", 0.17, 0.974, 0.9117], ["O", 0.9247, 0.1786, 0.9126], ["Ti", 0.789, 0.6682, 0.6566], ["O", 0.3114, 0.1524, 0.6171], ["O", 0.9876, 0.4685, 0.9593], ["Ti", 0.7053, 0.405, 0.7692], ["O", 0.7868, 0.0871, 0.8661], ["Ba", 0.7929, 0.4998, 0.9211], ["Ti", 0.5136, 0.3465, 0.6394], ["O", 0.5873, 0.8616, 0.9062], ["Ti", 0.9458, 0.4281, 0.7374], ["Ti", 0.2126, 0.6795, 0.6357], ["Ti", 0.5911, 0.7039, 0.8982], ["O", 0.5763, 0.4691, 0.7539], ["O", 0.9226, 0.3051, 0.7088], ["Ti", 0.2509, 0.484, 0.8801], ["O", 0.1052, 0.5275, 0.7578], ["O", 0.1776, 0.4112, 0.9161], ["Ba", 0.8608, 0.1066, 0.7898], ["Ti", 0.1658, 0.9977, 0.9484], ["O", 0.8439, 0.1653, 0.619], ["O", 0.5078, 0.9943, 0.9626], ["O", 0.2107, 0.3993, 0.7129], ["O", 0.3757, 0.5671, 0.7595], ["O", 0.8371, 0.3485, 0.8528], ["O", 0.0104, 0.1488, 0.6657], ["Ba", 0.0397, 0.6157, 0.8426], ["O", 0.7952, 0.7187, 0.712], ["O", 0.6034, 0.7751, 0.7408], ["O", 0.004, 0.0414, 0.6171], ["O", 0.0924, 0.3451, 0.8606], ["Ti", 0.1287, 0.9904, 0.7448], ["O", 0.1723, 0.336, 0.6185], ["Ba", 0.3258, 0.6685, 0.712], ["O", 0.1915, 0.8445, 0.6179], ["Ti", 0.8161, 0.006, 0.6387], ["Ti", 0.3531, 0.2003, 0.7818], ["O", 0.6296, 0.4723, 0.6637], ["O", 0.066, 0.9768, 0.8573], ["O", 0.1325, 0.1264, 0.7129], ["Ti", 0.1706, 0.99, 0.8253], ["O", 0.4982, 0.0066, 0.6162], ["O", 0.2017, 0.0153, 0.7843], ["O", 0.9535, 0.4108, 0.9054], ["Ti", 0.1452, 0.1829, 0.6395], ["O", 0.9656, 0.717, 0.8868], ["O", 0.0472, 0.5553, 0.6178], ["O", 0.0524, 0.1454, 0.8197], ["O", 0.8614, 0.9119, 0.9073], ["O", 0.9196, 0.6467, 0.6729], ["O", 0.3137, 0.1942, 0.8237], ["O", 0.3324, 0.6433, 0.9606], ["O", 0.8668, 0.9985, 0.7106], ["O", 0.3253, 0.1462, 0.7449], ["O", 0.4786, 0.4773, 0.6182], ["O", 0.8509, 0.8645, 0.6613], ["Ti", 0.2813, 0.0033, 0.6413], ["O", 0.0351, 0.7742, 0.7527], ["Ti", 0.2063, 0.3004, 0.8231], ["O", 0.277, 0.3156, 0.7836], ["O", 0.4159, 0.5645, 0.9076], ["Ti", 0.1961, 0.4349, 0.7708], ["Ba", 0.9042, 0.3755, 0.6579], ["O", 0.1784, 0.8517, 0.9623], ["Ti", 0.7659, 0.0267, 0.9002], ["O", 0.2828, 0.9379, 0.8371], ["Ba", 0.5495, 0.1945, 0.8428], ["Ti", 0.0523, 0.2433, 0.7174], ["Ti", 0.0064, 0.341, 0.9365], ["Ti", 0.9182, 0.2871, 0.8751], ["O", 0.8325, 0.1812, 0.9621], ["O", 0.341, 0.864, 0.6597], ["O", 0.1573, 0.0225, 0.6603], ["Ti", 0.524, 0.0118, 0.652], ["O", 0.3429, 0.6571, 0.6167], ["O", 0.7654, 0.749, 0.7721], ["O", 0.0384, 0.2664, 0.7545], ["O", 0.6078, 0.4356, 0.8529], ["O", 0.6917, 0.662, 0.9212], ["O", 0.0062, 0.8058, 0.813], ["Ti", 0.659, 0.1495, 0.9492], ["Ba", 0.3302, 0.8123, 0.921], ["Ti", 0.9553, 0.6797, 0.7141], ["O", 0.8155, 0.6601, 0.6207], ["O", 0.0716, 0.8835, 0.7083], ["Ti", 0.3484, 0.5054, 0.6451], ["O", 0.8256, 0.5394, 0.7926], ["O", 0.9954, 0.9748, 0.9617], ["Ti", 0.009, 0.8916, 0.889], ["O", 0.694, 0.8421, 0.9633], ["O", 0.6881, 0.0291, 0.6626], ["O", 0.9695, 0.977, 0.7567], ["O", 0.6637, 0.1316, 0.9128], ["O", 0.1599, 0.4328, 0.8068], ["Ba", 0.4153, 0.3482, 0.7089], ["O", 0.4577, 0.6009, 0.6707], ["Ti", 0.7858, 0.8399, 0.7348], ["O", 0.8472, 0.6879, 0.9625], ["O", 0.2456, 0.6356, 0.8755], ["O", 0.1574, 0.3462, 0.9629], ["Ti", 0.9154, 0.7269, 0.7824]]}, "definitions": "The barrier for holes is the channel's valence edge less the insulator's, and that for electrons is the insulator's conduction edge less the channel's. By our own rule, the glass's valence edge passes over one filled level for every 20 anions, which in oxides usually puts it 0.2 to 0.7 eV under the highest, and with nitrogen can put it further. Its conduction edge passes over up to as many empty levels that are spread over fewer than ten atoms.", "run_times": ["r²SCAN and HSE06 on the channel's crystal (4 atoms): 11 s on 16 vCPUs (Intel Xeon).", "melt, quench and vibrations of the glass with PET-MAD, 6 runs (98 atoms): 1,739 to 1,841 s each on 4 vCPUs (AMD EPYC).", "r²SCAN relaxation of the glass in the DFT code, 6 runs (98 atoms): 158 to 396 s each on 16 vCPUs (AMD EPYC).", "levels of the glass in the DFT code, once with HSE06 and twice with dielectric-dependent PBE0, 6 runs (98 atoms): 265 to 451 s each on 16 vCPUs (AMD EPYC, Intel Xeon).", "melt and quench of the insulator on the channel with PET-MAD, 10 runs (289 atoms): 745 to 2,217 s each on 16 vCPUs (AMD EPYC, Intel Xeon).", "r²SCAN relaxation of the stack in the DFT code, 10 runs (379 atoms): 471 to 1,445 s each on 16 vCPUs (AMD EPYC)."]}